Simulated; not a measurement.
{"formula": "NbS2", "space_group": "R-3m", "property": "surface energy and work function", "of": {"face": "(0 1 -1 8)", "termination": "S (out of NbS2), with NbS (out of NbS2) at 1.80 Å and NbS2 at 3.60 Å beneath it as cut"}, "method": {"name": "r²SCAN+rVV10 on a slab", "program": "dft", "known_error": "In our r²SCAN tests, work functions were 0.2 eV too low on average and up to 0.7 (37 faces of 16 crystals), and five elements' mean surface energies within 21% of measurement; compounds' are untested."}, "notes": ["The surface stress is rough: in our test on one face of a metal, it went from 0.8 to 1.9 N/m with the mesh and the thickness.", "Layers, chains or molecules can stay where the learned potential left them, with forces under the limit, so the outer atoms' moves are unsure.", "The cut isn't flat, but goes round some atoms.", "The cut breaks 6.0 Nb–S (2.48 Å) bonds per nm², for the two new faces together.", "The slab is bare and stoichiometric. A learned potential (PET-OMat) chose its cut and starting positions, from which r²SCAN+rVV10 relaxed it. A reconstruction may have been missed, and no other thickness was tried."], "caution": "The crystal's structure or ground state is in some doubt; see the notes after the results.", "values": {"surface_energy_J_per_m2": 0.41, "work_function_eV": 5.56, "tensile_surface_stress_averaged_over_directions_N_per_m": -0.1, "outer_atoms_move_out_from_slab_middle_A": {"S": -0.34}}, "structure": {"cell": {"a": 3.373, "c": 18.238}, "sites": [["Nb", "3a", 0, 0, 0], ["S", "6c", 0, 0, 0.2495]], "relaxed_in": "r²SCAN+rVV10", "starting_structure": "a calculated one from the Materials Project", "slab": {"atoms": 27, "thickness_A": 16.2, "surface_cell": {"a": 3.37, "b": 9.88, "gamma": 90.0}}}, "ground_state": {"method": "r²SCAN+rVV10", "program": "dft", "energy_above_hull_meV_per_atom": 50, "magnetic_order": "none"}, "notes_on_the_results": {"notes": ["The remaining notes are on the crystal's structure and ground state.", "The crystal lies 50 meV per atom above another structure of this formula, one from the Materials Project in space group P6_3/mmc."]}, "run_times": {"this_property": ["The learned potential PET-OMat, first guess at the structure, which DFT may not use (3 atoms): 8 s on 4 vCPUs (AMD EPYC).", "The learned potential PET-OMat, screening and relaxations of candidate slabs, 3 runs (at most 112 atoms): from 34 s (1 face) to 65 s (12 faces) on 16 vCPUs, summing to 2.4 min.", "r²SCAN+rVV10 relaxation in a fixed cell, 3 runs (cell with vacuum): from 5 s (9 atoms, 121 k-points, 3 steps) to 40 s (30 atoms, 44 k-points, 8 steps) on 16 vCPUs (AMD EPYC), summing to 77 s.", "r²SCAN+rVV10 single point, 2 runs: 12 s (9 atoms, 289 k-points, cell with vacuum) and 19 s (3 atoms, 3,179 k-points) on 4 vCPUs (AMD EPYC).", "r²SCAN+rVV10 single point, 4 runs: from 17 s (3 atoms, 3,570 k-points) to 29 s (30 atoms, 85 k-points, cell with vacuum) on 16 vCPUs (AMD EPYC), summing to 87 s.", "Together these used 84 vCPU-minutes.", "These runs were for 3 cuts of its faces together."]}}